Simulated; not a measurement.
{"material": "amorphous Zn₀.₉Sr₀.₁O₁ on GaN", "family": "amorphous insulators on GaN and silicon carbide", "design": {"channel": "GaN", "host": "Zn", "guest": "Sr", "share": 0.1, "nitrogen": 0}, "what": "one periodic stack of amorphous Zn₀.₉Sr₀.₁O₁ and GaN(0001), with two interfaces", "formula": "Ga120Sr7Zn64H18N120O80", "method": "Quenched from the melt with the learned potential PET-MAD, and partly relaxed in r²SCAN with the channel's inner planes held. The barriers use this stack's line-up, HSE06 edges for the channel, and dielectric-dependent PBE0 edges for the vibrating glass. The channel is two mirrored halves, whose backs are capped with hydrogen and face each other across a gap.", "check_against_measurements": {"summary": "Barriers for holes were compared with 18 photoemission values from three groups, mostly of simple oxides on GaN. A change of insulator within one group's values was 0.63 eV off, against 1.03 eV for predicting no change, but among the metal oxides alone it was hardly better than predicting no change. Barriers for electrons failed the same check (1.6 eV off, no better than no change), and oxynitrides, the interface's own dipole and the other properties are unchecked.", "properties": {"barrier for holes": {"bar": "missed, with an error in a change of 0.63 eV, where 0.5 was allowed and predicting no change gives 1.03", "least_change_taken_as_resolved": "0.65 eV"}}, "failed": {"barrier for electrons": "an error in a change of 1.63 eV, against a bar of 0.50 and 1.60 for predicting no change"}}, "known_limit": "Against 12 measured cases on GaN and SiC, ten of this method's conduction edges were within about 0.8 eV, as often high as low. MgO's was about 3 eV too low, and that of an oxide of Al and Ti 1.5 eV too high. So a change in the barrier for electrons between insulators was no better than predicting none.", "caveats": ["By our own rule, a cell is partly crystallised if its cations' strongest Bragg peak is over half a perfect crystal's. Glassy ones have 0.15 to 0.4 of it, and some lie between.", "The hybrid's gaps of these glasses can miss those of real films by about 2 eV either way. Silica's is 9.9 eV against a measured 8.9 (Afanas'ev and Stesmans, 2000), and MgO's barriers on GaN are 2.3 eV for holes and 0.1 for electrons, against a measured 1.2 and 2.8 (Supardan and colleagues, 2019)."], "against_photoemission": "This very pair wasn't compared. In the check's ZnO on GaN, the barrier for holes is 0.71 eV below one group's measured value. This design may miss by another amount.", "quench_ps": 14.7, "partly_crystallised": false, "strongest_bragg_peak_of_the_cations": 0.319, "barriers_ev": {"electrons": -0.266, "holes": 0.33}, "r2scan_gap_at_one_k_point_ev": 1.826, "largest_force_left_ev_angstrom": 0.044, "structure_from_learned_potential": {"lattice_angstrom": [[9.567, 5.524, 0.0], [-9.567, 5.524, 0.0], [0.0, 0.0, 49.724]], "sites_fractional": [["Ga", 0.0039, 0.5053, 0.5628], ["Ga", 0.1705, 0.8349, 0.5633], ["Ga", 0.0022, 0.0042, 0.5644], ["Ga", 0.1715, 0.3361, 0.5635], ["Ga", 0.3362, 0.6663, 0.5636], ["Ga", 0.3351, 0.1682, 0.5629], ["Ga", 0.5022, 0.4998, 0.5659], ["Ga", 0.6675, 0.8372, 0.5649], ["Ga", 0.5032, 0.0046, 0.5644], ["Ga", 0.671, 0.3349, 0.5624], ["Ga", 0.8367, 0.6727, 0.5657], ["Ga", 0.8388, 0.1699, 0.5652], ["N", 0.1725, 0.6696, 0.5505], ["N", 0.3379, 0.0031, 0.5508], ["N", 0.1684, 0.1682, 0.5509], ["N", 0.3394, 0.5021, 0.5512], ["N", 0.5016, 0.8366, 0.5519], ["N", 0.5027, 0.3361, 0.5514], ["N", 0.667, 0.6689, 0.5527], ["N", 0.8342, 0.0016, 0.5518], ["N", 0.671, 0.1672, 0.5513], ["N", 0.8355, 0.5061, 0.5513], ["N", 0.0022, 0.8362, 0.5518], ["N", 0.0031, 0.3353, 0.5513], ["Ga", 0.1677, 0.667, 0.5116], ["Ga", 0.3342, 0.0003, 0.5118], ["Ga", 0.1666, 0.1666, 0.5118], ["Ga", 0.3346, 0.5003, 0.5121], ["Ga", 0.5003, 0.8338, 0.5123], ["Ga", 0.5002, 0.3342, 0.512], ["Ga", 0.6665, 0.6667, 0.5128], ["Ga", 0.8333, 0.0004, 0.5124], ["Ga", 0.6674, 0.1662, 0.512], ["Ga", 0.8339, 0.5015, 0.512], ["Ga", 0.9998, 0.8333, 0.5123], ["Ga", 0.0001, 0.3331, 0.5121], ["N", 0.0, 0.5, 0.4992], ["N", 0.1667, 0.8333, 0.4992], ["N", 0.0, 0.0, 0.4992], ["N", 0.1667, 0.3333, 0.4992], ["N", 0.3333, 0.6667, 0.4992], ["N", 0.3333, 0.1667, 0.4992], ["N", 0.5, 0.5, 0.4992], ["N", 0.6667, 0.8333, 0.4992], ["N", 0.5, 0.0, 0.4992], ["N", 0.6667, 0.3333, 0.4992], ["N", 0.8333, 0.6667, 0.4992], ["N", 0.8333, 0.1667, 0.4992], ["Ga", 0.0, 0.5, 0.4598], ["Ga", 0.1667, 0.8333, 0.4598], ["Ga", 0.0, 0.0, 0.4598], ["Ga", 0.1667, 0.3333, 0.4598], ["Ga", 0.3333, 0.6667, 0.4598], ["Ga", 0.3333, 0.1667, 0.4598], ["Ga", 0.5, 0.5, 0.4598], ["Ga", 0.6667, 0.8333, 0.4598], ["Ga", 0.5, 0.0, 0.4598], ["Ga", 0.6667, 0.3333, 0.4598], ["Ga", 0.8333, 0.6667, 0.4598], ["Ga", 0.8333, 0.1667, 0.4598], ["N", 0.1667, 0.6667, 0.4469], ["N", 0.3333, 1.0, 0.4469], ["N", 0.1667, 0.1667, 0.4469], ["N", 0.3333, 0.5, 0.4469], ["N", 0.5, 0.8333, 0.4469], ["N", 0.5, 0.3333, 0.4469], ["N", 0.6667, 0.6667, 0.4469], ["N", 0.8333, 1.0, 0.4469], ["N", 0.6667, 0.1667, 0.4469], ["N", 0.8333, 0.5, 0.4469], ["N", 0.0, 0.8333, 0.4469], ["N", 1.0, 0.3333, 0.4469], ["Ga", 0.1667, 0.6667, 0.4076], ["Ga", 0.3333, 1.0, 0.4076], ["Ga", 0.1667, 0.1667, 0.4076], ["Ga", 0.3333, 0.5, 0.4076], ["Ga", 0.5, 0.8333, 0.4076], ["Ga", 0.5, 0.3333, 0.4076], ["Ga", 0.6667, 0.6667, 0.4076], ["Ga", 0.8333, 1.0, 0.4076], ["Ga", 0.6667, 0.1667, 0.4076], ["Ga", 0.8333, 0.5, 0.4076], ["Ga", 0.0, 0.8333, 0.4076], ["Ga", 1.0, 0.3333, 0.4076], ["N", 0.0, 0.5, 0.3947], ["N", 0.1667, 0.8333, 0.3947], ["N", 0.0, 0.0, 0.3947], ["N", 0.1667, 0.3333, 0.3947], ["N", 0.3333, 0.6667, 0.3947], ["N", 0.3333, 0.1667, 0.3947], ["N", 0.5, 0.5, 0.3947], ["N", 0.6667, 0.8333, 0.3947], ["N", 0.5, 0.0, 0.3947], ["N", 0.6667, 0.3333, 0.3947], ["N", 0.8333, 0.6667, 0.3947], ["N", 0.8333, 0.1667, 0.3947], ["Ga", 0.0, 0.5, 0.3553], ["Ga", 0.1667, 0.8333, 0.3553], ["Ga", 0.0, 0.0, 0.3553], ["Ga", 0.1667, 0.3333, 0.3553], ["Ga", 0.3333, 0.6667, 0.3553], ["Ga", 0.3333, 0.1667, 0.3553], ["Ga", 0.5, 0.5, 0.3553], ["Ga", 0.6667, 0.8333, 0.3553], ["Ga", 0.5, 0.0, 0.3553], ["Ga", 0.6667, 0.3333, 0.3553], ["Ga", 0.8333, 0.6667, 0.3553], ["Ga", 0.8333, 0.1667, 0.3553], ["N", 0.1667, 0.6667, 0.3425], ["N", 0.3333, 1.0, 0.3425], ["N", 0.1667, 0.1667, 0.3425], ["N", 0.3333, 0.5, 0.3425], ["N", 0.5, 0.8333, 0.3425], ["N", 0.5, 0.3333, 0.3425], ["N", 0.6667, 0.6667, 0.3425], ["N", 0.8333, 1.0, 0.3425], ["N", 0.6667, 0.1667, 0.3425], ["N", 0.8333, 0.5, 0.3425], ["N", 0.0, 0.8333, 0.3425], ["N", 1.0, 0.3333, 0.3425], ["H", 0.3333, 1.0, 0.322], ["H", 0.1667, 0.1667, 0.322], ["H", 0.3333, 0.5, 0.322], ["H", 0.5, 0.8333, 0.322], ["H", 0.6667, 0.6667, 0.322], ["H", 0.6667, 0.1667, 0.322], ["H", 0.8333, 0.5, 0.322], ["H", 0.0, 0.8333, 0.322], ["H", 1.0, 0.3333, 0.322], ["Ga", 0.0013, 0.5003, 0.0008], ["Ga", 0.1662, 0.8358, 0.9994], ["Ga", 0.9982, 0.9992, 0.0004], ["Ga", 0.1725, 0.3352, 0.0005], ["Ga", 0.3329, 0.6684, 0.0009], ["Ga", 0.3336, 0.1645, 0.0004], ["Ga", 0.5046, 0.5029, 0.0007], ["Ga", 0.6674, 0.8316, 0.0008], ["Ga", 0.5027, 0.9968, 0.9997], ["Ga", 0.6647, 0.3277, 0.0011], ["Ga", 0.8319, 0.6608, 0.9995], ["Ga", 0.8388, 0.1686, 0.9995], ["N", 0.1653, 0.6693, 0.013], ["N", 0.3353, 0.9986, 0.0124], ["N", 0.1669, 0.1654, 0.0128], ["N", 0.3367, 0.502, 0.0131], ["N", 0.5011, 0.8319, 0.0135], ["N", 0.4992, 0.3324, 0.013], ["N", 0.6707, 0.6666, 0.0134], ["N", 0.8337, 0.0007, 0.013], ["N", 0.6691, 0.1634, 0.0128], ["N", 0.8324, 0.4962, 0.013], ["N", 0.9977, 0.831, 0.0122], ["N", 0.005, 0.3349, 0.0128], ["Ga", 0.1664, 0.6673, 0.0523], ["Ga", 0.3339, 0.9996, 0.052], ["Ga", 0.1667, 0.1665, 0.0522], ["Ga", 0.3338, 0.5003, 0.0523], ["Ga", 0.5003, 0.8333, 0.0524], ["Ga", 0.4999, 0.3334, 0.0523], ["Ga", 0.6676, 0.667, 0.0524], ["Ga", 0.8334, 0.0002, 0.0522], ["Ga", 0.6672, 0.1659, 0.0521], ["Ga", 0.8333, 0.4998, 0.0523], ["Ga", 0.9997, 0.8329, 0.0519], ["Ga", 0.0005, 0.3331, 0.0522], ["N", 0.0, 0.5, 0.0651], ["N", 0.1667, 0.8333, 0.0651], ["N", 0.0, 0.0, 0.0651], ["N", 0.1667, 0.3333, 0.0651], ["N", 0.3333, 0.6667, 0.0651], ["N", 0.3333, 0.1667, 0.0651], ["N", 0.5, 0.5, 0.0651], ["N", 0.6667, 0.8333, 0.0651], ["N", 0.5, 0.0, 0.0651], ["N", 0.6667, 0.3333, 0.0651], ["N", 0.8333, 0.6667, 0.0651], ["N", 0.8333, 0.1667, 0.0651], ["Ga", 0.0, 0.5, 0.1045], ["Ga", 0.1667, 0.8333, 0.1045], ["Ga", 0.0, 0.0, 0.1045], ["Ga", 0.1667, 0.3333, 0.1045], ["Ga", 0.3333, 0.6667, 0.1045], ["Ga", 0.3333, 0.1667, 0.1045], ["Ga", 0.5, 0.5, 0.1045], ["Ga", 0.6667, 0.8333, 0.1045], ["Ga", 0.5, 0.0, 0.1045], ["Ga", 0.6667, 0.3333, 0.1045], ["Ga", 0.8333, 0.6667, 0.1045], ["Ga", 0.8333, 0.1667, 0.1045], ["N", 0.1667, 0.6667, 0.1173], ["N", 0.3333, 1.0, 0.1173], ["N", 0.1667, 0.1667, 0.1173], ["N", 0.3333, 0.5, 0.1173], ["N", 0.5, 0.8333, 0.1173], ["N", 0.5, 0.3333, 0.1173], ["N", 0.6667, 0.6667, 0.1173], ["N", 0.8333, 1.0, 0.1173], ["N", 0.6667, 0.1667, 0.1173], ["N", 0.8333, 0.5, 0.1173], ["N", 0.0, 0.8333, 0.1173], ["N", 1.0, 0.3333, 0.1173], ["Ga", 0.1667, 0.6667, 0.1567], ["Ga", 0.3333, 1.0, 0.1567], ["Ga", 0.1667, 0.1667, 0.1567], ["Ga", 0.3333, 0.5, 0.1567], ["Ga", 0.5, 0.8333, 0.1567], ["Ga", 0.5, 0.3333, 0.1567], ["Ga", 0.6667, 0.6667, 0.1567], ["Ga", 0.8333, 1.0, 0.1567], ["Ga", 0.6667, 0.1667, 0.1567], ["Ga", 0.8333, 0.5, 0.1567], ["Ga", 0.0, 0.8333, 0.1567], ["Ga", 1.0, 0.3333, 0.1567], ["N", 0.0, 0.5, 0.1696], ["N", 0.1667, 0.8333, 0.1696], ["N", 0.0, 0.0, 0.1696], ["N", 0.1667, 0.3333, 0.1696], ["N", 0.3333, 0.6667, 0.1696], ["N", 0.3333, 0.1667, 0.1696], ["N", 0.5, 0.5, 0.1696], ["N", 0.6667, 0.8333, 0.1696], ["N", 0.5, 0.0, 0.1696], ["N", 0.6667, 0.3333, 0.1696], ["N", 0.8333, 0.6667, 0.1696], ["N", 0.8333, 0.1667, 0.1696], ["Ga", 0.0, 0.5, 0.2089], ["Ga", 0.1667, 0.8333, 0.2089], ["Ga", 0.0, 0.0, 0.2089], ["Ga", 0.1667, 0.3333, 0.2089], ["Ga", 0.3333, 0.6667, 0.2089], ["Ga", 0.3333, 0.1667, 0.2089], ["Ga", 0.5, 0.5, 0.2089], ["Ga", 0.6667, 0.8333, 0.2089], ["Ga", 0.5, 0.0, 0.2089], ["Ga", 0.6667, 0.3333, 0.2089], ["Ga", 0.8333, 0.6667, 0.2089], ["Ga", 0.8333, 0.1667, 0.2089], ["N", 0.1667, 0.6667, 0.2218], ["N", 0.3333, 1.0, 0.2218], ["N", 0.1667, 0.1667, 0.2218], ["N", 0.3333, 0.5, 0.2218], ["N", 0.5, 0.8333, 0.2218], ["N", 0.5, 0.3333, 0.2218], ["N", 0.6667, 0.6667, 0.2218], ["N", 0.8333, 1.0, 0.2218], ["N", 0.6667, 0.1667, 0.2218], ["N", 0.8333, 0.5, 0.2218], ["N", 0.0, 0.8333, 0.2218], ["N", 1.0, 0.3333, 0.2218], ["H", 0.3333, 1.0, 0.2423], ["H", 0.1667, 0.1667, 0.2423], ["H", 0.3333, 0.5, 0.2423], ["H", 0.5, 0.8333, 0.2423], ["H", 0.6667, 0.6667, 0.2423], ["H", 0.6667, 0.1667, 0.2423], ["H", 0.8333, 0.5, 0.2423], ["H", 0.0, 0.8333, 0.2423], ["H", 1.0, 0.3333, 0.2423], ["O", 0.516, 0.5115, 0.9631], ["O", 0.8934, 0.1669, 0.7085], ["Zn", 0.994, 0.7412, 0.8239], ["Zn", 0.1151, 0.696, 0.8749], ["Zn", 0.6281, 0.3196, 0.7956], ["O", 0.2772, 0.7494, 0.6498], ["O", 0.8325, 0.9173, 0.6554], ["Zn", 0.1055, 0.8866, 0.714], ["O", 0.3191, 0.7919, 0.7931], ["O", 0.1706, 0.2044, 0.648], ["O", 0.6218, 0.9998, 0.858], ["O", 0.0733, 0.0313, 0.7033], ["Zn", 0.5644, 0.8372, 0.7298], ["O", 0.6914, 0.4155, 0.762], ["O", 0.3915, 0.7802, 0.7096], ["O", 0.9387, 0.4548, 0.7298], ["Zn", 0.6726, 0.6774, 0.9412], ["O", 0.3422, 0.6612, 0.6016], ["Zn", 0.4064, 0.7339, 0.6736], ["O", 0.4644, 0.6649, 0.9207], ["Zn", 0.8876, 0.528, 0.7641], ["Zn", 0.3025, 0.6367, 0.9012], ["Zn", 0.5084, 0.6643, 0.6197], ["O", 0.079, 0.7238, 0.6941], ["O", 0.5059, 0.9905, 0.9622], ["O", 0.147, 0.1285, 0.9084], ["Zn", 0.6525, 0.4281, 0.6699], ["Zn", 0.1674, 0.0035, 0.6153], ["O", 0.6927, 0.0068, 0.9218], ["Zn", 0.5208, 0.8374, 0.9416], ["O", 0.4639, 0.6289, 0.8202], ["Zn", 0.8871, 0.266, 0.7402], ["O", 0.828, 0.6838, 0.6036], ["O", 0.9452, 0.0772, 0.8256], ["O", 0.6746, 0.3282, 0.5994], ["O", 0.2431, 0.9577, 0.7438], ["O", 0.9372, 0.2065, 0.8781], ["Sr", 0.4465, 0.4782, 0.7694], ["Zn", 0.0295, 0.2117, 0.6238], ["Zn", 0.5498, 0.141, 0.6718], ["Zn", 0.6825, 0.1574, 0.943], ["O", 0.658, 0.2957, 0.6966], ["O", 0.662, 0.8447, 0.6031], ["O", 0.4423, 0.0812, 0.9115], ["Zn", 0.9411, 0.38, 0.8916], ["O", 0.936, 0.9608, 0.7624], ["Zn", 0.6015, 0.2808, 0.8999], ["O", 0.4139, 0.2972, 0.7345], ["O", 0.161, 0.846, 0.9611], ["Zn", 0.1638, 0.1616, 0.9476], ["Zn", 0.6859, 0.4949, 0.6167], ["O", 0.6119, 0.3165, 0.8618], ["O", 0.1109, 0.9173, 0.8023], ["Zn", 0.0559, 0.8651, 0.766], ["Sr", 0.1812, 0.656, 0.736], ["O", 0.6544, 0.3136, 0.9639], ["Zn", 0.7638, 0.4976, 0.8565], ["Zn", 0.1615, 0.6721, 0.9471], ["O", 0.335, 0.1647, 0.6004], ["Zn", 0.4227, 0.8781, 0.8574], ["Zn", 0.2309, 0.8683, 0.6705], ["Zn", 0.6054, 0.1549, 0.844], ["O", 0.505, 0.0101, 0.6032], ["O", 0.3221, 0.6699, 0.9642], ["O", 0.3693, 0.0336, 0.6882], ["Zn", 0.4832, 0.7715, 0.7953], ["Zn", 0.9201, 0.0186, 0.7246], ["O", 0.1119, 0.9148, 0.6494], ["O", 0.8414, 0.8191, 0.92], ["O", 0.5797, 0.0243, 0.7385], ["O", 0.8445, 0.1735, 0.603], ["O", 0.0019, 0.502, 0.9629], ["Zn", 0.8281, 0.9803, 0.9426], ["O", 0.1096, 0.4272, 0.821], ["Zn", 0.3538, 0.5218, 0.9474], ["Zn", 0.7474, 0.8879, 0.7709], ["Zn", 0.7606, 0.0198, 0.6819], ["Zn", 0.7443, 0.0681, 0.8864], ["Zn", 0.3465, 0.9942, 0.9445], ["Zn", 0.1656, 0.5016, 0.6167], ["Zn", 0.049, 0.0616, 0.796], ["Sr", 0.0129, 0.6752, 0.6342], ["Zn", 0.3281, 0.3144, 0.622], ["O", 0.3308, 0.1605, 0.9627], ["O", 0.233, 0.5153, 0.7678], ["Sr", 0.3634, 0.2342, 0.8338], ["O", 0.451, 0.1291, 0.7876], ["Zn", 0.3295, 0.1613, 0.9046], ["O", 0.191, 0.3486, 0.6004], ["O", 0.5067, 0.4928, 0.6049], ["Zn", 0.3416, 0.8327, 0.6151], ["Zn", 0.0299, 0.0184, 0.6646], ["O", 0.986, 0.5891, 0.8], ["Sr", 0.9291, 0.9019, 0.8727], ["O", 0.0114, 0.5176, 0.5991], ["O", 0.6766, 0.0875, 0.6568], ["O", 0.8014, 0.4609, 0.6447], ["O", 0.1839, 0.8437, 0.5999], ["O", 0.7925, 0.6708, 0.8421], ["O", 0.4798, 0.3526, 0.9117], ["O", 0.7518, 0.2656, 0.8165], ["Sr", 0.8971, 0.3538, 0.6821], ["Zn", 0.3237, 0.1495, 0.761], ["O", 0.0031, 0.0139, 0.6017], ["Zn", 0.5057, 0.1834, 0.6172], ["O", 0.2946, 0.6842, 0.863], ["O", 0.786, 0.338, 0.917], ["Zn", 0.2976, 0.5309, 0.8425], ["Zn", 0.8223, 0.4718, 0.9469], ["Zn", 0.8176, 0.1298, 0.8068], ["O", 0.4896, 0.2772, 0.6499], ["Zn", 0.7008, 0.742, 0.6787], ["Zn", 0.6017, 0.3305, 0.7297], ["Zn", 0.8576, 0.3534, 0.6184], ["O", 0.8594, 0.1817, 0.9622], ["O", 0.9435, 0.5039, 0.8634], ["O", 0.9687, 0.7069, 0.7445], ["Zn", 0.3034, 0.945, 0.8078], ["O", 0.9266, 0.2241, 0.7744], ["Zn", 0.8882, 0.6201, 0.7101], ["O", 0.6694, 0.827, 0.964], ["Zn", 0.9813, 0.8257, 0.9451], ["O", 0.8298, 0.6433, 0.9616], ["O", 0.0232, 0.3751, 0.6419], ["O", 0.5281, 0.6827, 0.6579], ["Zn", 0.1477, 0.2904, 0.8932], ["O", 0.1896, 0.3415, 0.9624], ["O", 0.0746, 0.8215, 0.8579], ["O", 0.5689, 0.7345, 0.7622], ["O", 0.997, 0.0012, 0.9628], ["Zn", 0.4078, 0.9738, 0.7216], ["Zn", 0.8359, 0.8566, 0.6185], ["O", 0.7274, 0.8751, 0.7084], ["O", 0.1216, 0.4285, 0.9125], ["O", 0.728, 0.5931, 0.6913], ["Sr", 0.3111, 0.2206, 0.6893], ["Zn", 0.6775, 0.0181, 0.6206], ["Zn", 0.0481, 0.2534, 0.8432], ["Zn", 0.9315, 0.43, 0.8259], ["Zn", 0.1761, 0.5994, 0.7965], ["Zn", 0.554, 0.0434, 0.775], ["O", 0.2284, 0.2269, 0.7866], ["O", 0.3979, 0.0258, 0.8414], ["O", 0.6529, 0.9647, 0.7937], ["O", 0.1896, 0.7211, 0.9108], ["Zn", 0.0227, 0.3467, 0.9466], ["O", 0.5453, 0.4219, 0.8105], ["Zn", 0.122, 0.3312, 0.7816], ["Zn", 0.616, 0.6023, 0.8262], ["Zn", 0.4997, 0.3358, 0.9489], ["O", 0.2413, 0.3435, 0.8583]]}, "structure_after_r2scan": {"lattice_angstrom": [[9.567, 5.524, 0.0], [-9.567, 5.524, 0.0], [0.0, 0.0, 49.724]], "sites_fractional": [["Ga", 0.0011, 0.5026, 0.5631], ["Ga", 0.1669, 0.8327, 0.5637], ["Ga", 0.999, 0.0008, 0.5645], ["Ga", 0.17, 0.3339, 0.5641], ["Ga", 0.3331, 0.6635, 0.5637], ["Ga", 0.3314, 0.1647, 0.5631], ["Ga", 0.5001, 0.4975, 0.5655], ["Ga", 0.6644, 0.8338, 0.5647], ["Ga", 0.4996, 0.0014, 0.5646], ["Ga", 0.6671, 0.331, 0.5624], ["Ga", 0.8332, 0.6689, 0.5656], ["Ga", 0.8356, 0.1669, 0.565], ["N", 0.1694, 0.6675, 0.5507], ["N", 0.3347, 0.0, 0.5509], ["N", 0.1653, 0.1657, 0.551], ["N", 0.3368, 0.4998, 0.5512], ["N", 0.4987, 0.8341, 0.5519], ["N", 0.4993, 0.3328, 0.5512], ["N", 0.6651, 0.6667, 0.5523], ["N", 0.8316, 0.999, 0.5517], ["N", 0.6679, 0.1638, 0.5512], ["N", 0.8327, 0.5027, 0.5513], ["N", 0.9991, 0.8334, 0.5518], ["N", 0.0014, 0.3331, 0.5516], ["Ga", 0.1673, 0.667, 0.5119], ["Ga", 0.3338, 0.9999, 0.512], ["Ga", 0.1662, 0.1665, 0.512], ["Ga", 0.3341, 0.4999, 0.5121], ["Ga", 0.4999, 0.8337, 0.5124], ["Ga", 0.4997, 0.3338, 0.5121], ["Ga", 0.6665, 0.6665, 0.5127], ["Ga", 0.8331, 1.0, 0.5124], ["Ga", 0.6669, 0.1657, 0.5121], ["Ga", 0.8335, 0.5012, 0.5121], ["Ga", 0.9996, 0.8332, 0.5125], ["Ga", 0.0001, 0.333, 0.5123], ["N", 0.0, 0.5, 0.4992], ["N", 0.1667, 0.8333, 0.4992], ["N", 0.0, 0.0, 0.4992], ["N", 0.1667, 0.3333, 0.4992], ["N", 0.3333, 0.6667, 0.4992], ["N", 0.3333, 0.1667, 0.4992], ["N", 0.5, 0.5, 0.4992], ["N", 0.6667, 0.8333, 0.4992], ["N", 0.5, 0.0, 0.4992], ["N", 0.6667, 0.3333, 0.4992], ["N", 0.8333, 0.6667, 0.4992], ["N", 0.8333, 0.1667, 0.4992], ["Ga", 0.0, 0.5, 0.4598], ["Ga", 0.1667, 0.8333, 0.4598], ["Ga", 0.0, 0.0, 0.4598], ["Ga", 0.1667, 0.3333, 0.4598], ["Ga", 0.3333, 0.6667, 0.4598], ["Ga", 0.3333, 0.1667, 0.4598], ["Ga", 0.5, 0.5, 0.4598], ["Ga", 0.6667, 0.8333, 0.4598], ["Ga", 0.5, 0.0, 0.4598], ["Ga", 0.6667, 0.3333, 0.4598], ["Ga", 0.8333, 0.6667, 0.4598], ["Ga", 0.8333, 0.1667, 0.4598], ["N", 0.1667, 0.6667, 0.4469], ["N", 0.3333, 1.0, 0.4469], ["N", 0.1667, 0.1667, 0.4469], ["N", 0.3333, 0.5, 0.4469], ["N", 0.5, 0.8333, 0.4469], ["N", 0.5, 0.3333, 0.4469], ["N", 0.6667, 0.6667, 0.4469], ["N", 0.8333, 1.0, 0.4469], ["N", 0.6667, 0.1667, 0.4469], ["N", 0.8333, 0.5, 0.4469], ["N", 0.0, 0.8333, 0.4469], ["N", 1.0, 0.3333, 0.4469], ["Ga", 0.1667, 0.6667, 0.4076], ["Ga", 0.3333, 1.0, 0.4076], ["Ga", 0.1667, 0.1667, 0.4076], ["Ga", 0.3333, 0.5, 0.4076], ["Ga", 0.5, 0.8333, 0.4076], ["Ga", 0.5, 0.3333, 0.4076], ["Ga", 0.6667, 0.6667, 0.4076], ["Ga", 0.8333, 1.0, 0.4076], ["Ga", 0.6667, 0.1667, 0.4076], ["Ga", 0.8333, 0.5, 0.4076], ["Ga", 0.0, 0.8333, 0.4076], ["Ga", 1.0, 0.3333, 0.4076], ["N", 0.0, 0.5, 0.3947], ["N", 0.1667, 0.8333, 0.3947], ["N", 0.0, 0.0, 0.3947], ["N", 0.1667, 0.3333, 0.3947], ["N", 0.3333, 0.6667, 0.3947], ["N", 0.3333, 0.1667, 0.3947], ["N", 0.5, 0.5, 0.3947], ["N", 0.6667, 0.8333, 0.3947], ["N", 0.5, 0.0, 0.3947], ["N", 0.6667, 0.3333, 0.3947], ["N", 0.8333, 0.6667, 0.3947], ["N", 0.8333, 0.1667, 0.3947], ["Ga", 0.0, 0.5, 0.3553], ["Ga", 0.1667, 0.8333, 0.3553], ["Ga", 0.0, 0.0, 0.3553], ["Ga", 0.1667, 0.3333, 0.3553], ["Ga", 0.3333, 0.6667, 0.3553], ["Ga", 0.3333, 0.1667, 0.3553], ["Ga", 0.5, 0.5, 0.3553], ["Ga", 0.6667, 0.8333, 0.3553], ["Ga", 0.5, 0.0, 0.3553], ["Ga", 0.6667, 0.3333, 0.3553], ["Ga", 0.8333, 0.6667, 0.3553], ["Ga", 0.8333, 0.1667, 0.3553], ["N", 0.1667, 0.6667, 0.3425], ["N", 0.3333, 1.0, 0.3425], ["N", 0.1667, 0.1667, 0.3425], ["N", 0.3333, 0.5, 0.3425], ["N", 0.5, 0.8333, 0.3425], ["N", 0.5, 0.3333, 0.3425], ["N", 0.6667, 0.6667, 0.3425], ["N", 0.8333, 1.0, 0.3425], ["N", 0.6667, 0.1667, 0.3425], ["N", 0.8333, 0.5, 0.3425], ["N", 0.0, 0.8333, 0.3425], ["N", 1.0, 0.3333, 0.3425], ["H", 0.3333, 1.0, 0.322], ["H", 0.1667, 0.1667, 0.322], ["H", 0.3333, 0.5, 0.322], ["H", 0.5, 0.8333, 0.322], ["H", 0.6667, 0.6667, 0.322], ["H", 0.6667, 0.1667, 0.322], ["H", 0.8333, 0.5, 0.322], ["H", 0.0, 0.8333, 0.322], ["H", 1.0, 0.3333, 0.322], ["Ga", 0.0001, 0.4998, 0.0006], ["Ga", 0.1656, 0.8365, 0.9991], ["Ga", 0.9963, 0.9989, 0.0003], ["Ga", 0.1718, 0.3364, 0.0003], ["Ga", 0.3317, 0.6695, 0.0008], ["Ga", 0.333, 0.1658, 0.0006], ["Ga", 0.5038, 0.504, 0.0005], ["Ga", 0.6656, 0.8317, 0.0005], ["Ga", 0.502, 0.9974, 0.9994], ["Ga", 0.6639, 0.3283, 0.0011], ["Ga", 0.8326, 0.6611, 0.9996], ["Ga", 0.8375, 0.1683, 0.9993], ["N", 0.1639, 0.6695, 0.0129], ["N", 0.3346, 0.9993, 0.0124], ["N", 0.1656, 0.166, 0.0127], ["N", 0.3363, 0.5031, 0.013], ["N", 0.5002, 0.8326, 0.0134], ["N", 0.4988, 0.3338, 0.013], ["N", 0.6706, 0.6672, 0.0132], ["N", 0.832, 0.0003, 0.013], ["N", 0.6684, 0.1638, 0.0128], ["N", 0.832, 0.4961, 0.0131], ["N", 0.9978, 0.8318, 0.0123], ["N", 0.004, 0.3349, 0.0128], ["Ga", 0.1662, 0.6674, 0.0521], ["Ga", 0.3336, 0.9996, 0.0519], ["Ga", 0.1664, 0.1667, 0.0521], ["Ga", 0.3338, 0.5005, 0.0522], ["Ga", 0.5002, 0.8336, 0.0523], ["Ga", 0.4998, 0.3336, 0.0523], ["Ga", 0.6675, 0.6669, 0.0522], ["Ga", 0.833, 0.0002, 0.0521], ["Ga", 0.667, 0.1658, 0.052], ["Ga", 0.8332, 0.4998, 0.0523], ["Ga", 0.9997, 0.8329, 0.0518], ["Ga", 0.0004, 0.3334, 0.0521], ["N", 0.0, 0.5, 0.0651], ["N", 0.1667, 0.8333, 0.0651], ["N", 0.0, 0.0, 0.0651], ["N", 0.1667, 0.3333, 0.0651], ["N", 0.3333, 0.6667, 0.0651], ["N", 0.3333, 0.1667, 0.0651], ["N", 0.5, 0.5, 0.0651], ["N", 0.6667, 0.8333, 0.0651], ["N", 0.5, 0.0, 0.0651], ["N", 0.6667, 0.3333, 0.0651], ["N", 0.8333, 0.6667, 0.0651], ["N", 0.8333, 0.1667, 0.0651], ["Ga", 0.0, 0.5, 0.1045], ["Ga", 0.1667, 0.8333, 0.1045], ["Ga", 0.0, 0.0, 0.1045], ["Ga", 0.1667, 0.3333, 0.1045], ["Ga", 0.3333, 0.6667, 0.1045], ["Ga", 0.3333, 0.1667, 0.1045], ["Ga", 0.5, 0.5, 0.1045], ["Ga", 0.6667, 0.8333, 0.1045], ["Ga", 0.5, 0.0, 0.1045], ["Ga", 0.6667, 0.3333, 0.1045], ["Ga", 0.8333, 0.6667, 0.1045], ["Ga", 0.8333, 0.1667, 0.1045], ["N", 0.1667, 0.6667, 0.1173], ["N", 0.3333, 1.0, 0.1173], ["N", 0.1667, 0.1667, 0.1173], ["N", 0.3333, 0.5, 0.1173], ["N", 0.5, 0.8333, 0.1173], ["N", 0.5, 0.3333, 0.1173], ["N", 0.6667, 0.6667, 0.1173], ["N", 0.8333, 1.0, 0.1173], ["N", 0.6667, 0.1667, 0.1173], ["N", 0.8333, 0.5, 0.1173], ["N", 0.0, 0.8333, 0.1173], ["N", 1.0, 0.3333, 0.1173], ["Ga", 0.1667, 0.6667, 0.1567], ["Ga", 0.3333, 1.0, 0.1567], ["Ga", 0.1667, 0.1667, 0.1567], ["Ga", 0.3333, 0.5, 0.1567], ["Ga", 0.5, 0.8333, 0.1567], ["Ga", 0.5, 0.3333, 0.1567], ["Ga", 0.6667, 0.6667, 0.1567], ["Ga", 0.8333, 1.0, 0.1567], ["Ga", 0.6667, 0.1667, 0.1567], ["Ga", 0.8333, 0.5, 0.1567], ["Ga", 0.0, 0.8333, 0.1567], ["Ga", 1.0, 0.3333, 0.1567], ["N", 0.0, 0.5, 0.1696], ["N", 0.1667, 0.8333, 0.1696], ["N", 0.0, 0.0, 0.1696], ["N", 0.1667, 0.3333, 0.1696], ["N", 0.3333, 0.6667, 0.1696], ["N", 0.3333, 0.1667, 0.1696], ["N", 0.5, 0.5, 0.1696], ["N", 0.6667, 0.8333, 0.1696], ["N", 0.5, 0.0, 0.1696], ["N", 0.6667, 0.3333, 0.1696], ["N", 0.8333, 0.6667, 0.1696], ["N", 0.8333, 0.1667, 0.1696], ["Ga", 0.0, 0.5, 0.2089], ["Ga", 0.1667, 0.8333, 0.2089], ["Ga", 0.0, 0.0, 0.2089], ["Ga", 0.1667, 0.3333, 0.2089], ["Ga", 0.3333, 0.6667, 0.2089], ["Ga", 0.3333, 0.1667, 0.2089], ["Ga", 0.5, 0.5, 0.2089], ["Ga", 0.6667, 0.8333, 0.2089], ["Ga", 0.5, 0.0, 0.2089], ["Ga", 0.6667, 0.3333, 0.2089], ["Ga", 0.8333, 0.6667, 0.2089], ["Ga", 0.8333, 0.1667, 0.2089], ["N", 0.1667, 0.6667, 0.2218], ["N", 0.3333, 1.0, 0.2218], ["N", 0.1667, 0.1667, 0.2218], ["N", 0.3333, 0.5, 0.2218], ["N", 0.5, 0.8333, 0.2218], ["N", 0.5, 0.3333, 0.2218], ["N", 0.6667, 0.6667, 0.2218], ["N", 0.8333, 1.0, 0.2218], ["N", 0.6667, 0.1667, 0.2218], ["N", 0.8333, 0.5, 0.2218], ["N", 0.0, 0.8333, 0.2218], ["N", 1.0, 0.3333, 0.2218], ["H", 0.3333, 1.0, 0.2423], ["H", 0.1667, 0.1667, 0.2423], ["H", 0.3333, 0.5, 0.2423], ["H", 0.5, 0.8333, 0.2423], ["H", 0.6667, 0.6667, 0.2423], ["H", 0.6667, 0.1667, 0.2423], ["H", 0.8333, 0.5, 0.2423], ["H", 0.0, 0.8333, 0.2423], ["H", 1.0, 0.3333, 0.2423], ["O", 0.5139, 0.5135, 0.9628], ["O", 0.8566, 0.1414, 0.7098], ["Zn", 0.959, 0.7018, 0.822], ["Zn", 0.0766, 0.6646, 0.8736], ["Zn", 0.6019, 0.2722, 0.7946], ["O", 0.2626, 0.7329, 0.6493], ["O", 0.8166, 0.8947, 0.6558], ["Zn", 0.0716, 0.8691, 0.7118], ["O", 0.2825, 0.7506, 0.7915], ["O", 0.1564, 0.1832, 0.6474], ["O", 0.5852, 0.96, 0.8594], ["O", 0.0528, 0.0235, 0.7039], ["Zn", 0.5359, 0.81, 0.7286], ["O", 0.6913, 0.2994, 0.7599], ["O", 0.3608, 0.7507, 0.7088], ["O", 0.9168, 0.4345, 0.7261], ["Zn", 0.6806, 0.6751, 0.9436], ["O", 0.3365, 0.6565, 0.6015], ["Zn", 0.3881, 0.7102, 0.6731], ["O", 0.4363, 0.6604, 0.9183], ["Zn", 0.8551, 0.4827, 0.764], ["Zn", 0.2641, 0.6091, 0.9004], ["Zn", 0.5016, 0.6563, 0.6194], ["O", 0.0567, 0.7082, 0.6951], ["O", 0.5033, 0.9915, 0.9621], ["O", 0.1402, 0.1235, 0.9103], ["Zn", 0.6352, 0.406, 0.6693], ["Zn", 0.1603, 0.0005, 0.6173], ["O", 0.6838, 0.0003, 0.922], ["Zn", 0.5127, 0.8321, 0.9402], ["O", 0.4223, 0.5781, 0.817], ["Zn", 0.8227, 0.2339, 0.7409], ["O", 0.8211, 0.6746, 0.6034], ["O", 0.9104, 0.0352, 0.8252], ["O", 0.6664, 0.3193, 0.5992], ["O", 0.2039, 0.9213, 0.7427], ["O", 0.9117, 0.1826, 0.8767], ["Sr", 0.3993, 0.4426, 0.7674], ["Zn", 0.0242, 0.2032, 0.6234], ["Zn", 0.5397, 0.0997, 0.6752], ["Zn", 0.6787, 0.1542, 0.9431], ["O", 0.6356, 0.2699, 0.6953], ["O", 0.6554, 0.8369, 0.6027], ["O", 0.4283, 0.0783, 0.9111], ["Zn", 0.9197, 0.3576, 0.8908], ["O", 0.9034, 0.9258, 0.7619], ["Zn", 0.5907, 0.2682, 0.899], ["O", 0.396, 0.264, 0.7351], ["O", 0.1605, 0.8473, 0.9608], ["Zn", 0.1603, 0.1626, 0.9484], ["Zn", 0.6761, 0.4847, 0.6169], ["O", 0.5738, 0.2814, 0.8604], ["O", 0.0768, 0.8779, 0.8007], ["Zn", 0.0164, 0.8238, 0.7645], ["Sr", 0.1512, 0.6284, 0.7356], ["O", 0.6521, 0.3147, 0.9641], ["Zn", 0.7285, 0.4614, 0.8545], ["Zn", 0.1586, 0.6732, 0.9468], ["O", 0.3266, 0.1563, 0.6002], ["Zn", 0.3859, 0.8396, 0.8567], ["Zn", 0.2142, 0.8446, 0.6717], ["Zn", 0.5688, 0.1145, 0.8444], ["O", 0.4974, 0.0034, 0.6034], ["O", 0.3188, 0.672, 0.9642], ["O", 0.3558, 0.0139, 0.6881], ["Zn", 0.4482, 0.7326, 0.794], ["Zn", 0.898, 0.0077, 0.7265], ["O", 0.1031, 0.9031, 0.6508], ["O", 0.8349, 0.8135, 0.9201], ["O", 0.5472, 0.9954, 0.7375], ["O", 0.8378, 0.1666, 0.6027], ["O", 0.9987, 0.4986, 0.9629], ["Zn", 0.823, 0.9756, 0.942], ["O", 0.075, 0.3863, 0.8198], ["Zn", 0.3523, 0.5247, 0.9468], ["Zn", 0.7129, 0.8469, 0.7691], ["Zn", 0.7456, 0.9943, 0.6821], ["Zn", 0.7201, 0.0448, 0.8854], ["Zn", 0.3456, 0.0011, 0.9451], ["Zn", 0.1609, 0.4959, 0.6175], ["Zn", 0.0167, 0.0231, 0.7955], ["Sr", 0.999, 0.6646, 0.6345], ["Zn", 0.3282, 0.3091, 0.6229], ["O", 0.3298, 0.1643, 0.9631], ["O", 0.1904, 0.4747, 0.7658], ["Sr", 0.337, 0.2011, 0.8304], ["O", 0.4142, 0.0873, 0.7871], ["Zn", 0.3257, 0.1721, 0.9044], ["O", 0.1897, 0.3439, 0.601], ["O", 0.5049, 0.4909, 0.6037], ["Zn", 0.331, 0.8252, 0.6153], ["Zn", 0.0135, 0.0029, 0.665], ["O", 0.9488, 0.5455, 0.7999], ["Sr", 0.8754, 0.8536, 0.8689], ["O", 0.0063, 0.5108, 0.5995], ["O", 0.668, 0.0682, 0.6564], ["O", 0.7893, 0.4454, 0.6445], ["O", 0.1751, 0.8392, 0.6004], ["O", 0.7533, 0.6314, 0.8395], ["O", 0.484, 0.3578, 0.9114], ["O", 0.72, 0.2216, 0.8179], ["Sr", 0.8796, 0.3277, 0.6812], ["Zn", 0.2892, 0.1125, 0.7607], ["O", 0.9948, 0.0055, 0.6018], ["Zn", 0.4973, 0.1769, 0.6177], ["O", 0.2555, 0.6455, 0.8615], ["O", 0.7726, 0.3284, 0.917], ["Zn", 0.2625, 0.4926, 0.8415], ["Zn", 0.8207, 0.4677, 0.9464], ["Zn", 0.7851, 0.0902, 0.8055], ["O", 0.4704, 0.2825, 0.6472], ["Zn", 0.6842, 0.7187, 0.6792], ["Zn", 0.5701, 0.2727, 0.7302], ["Zn", 0.8513, 0.3451, 0.6184], ["O", 0.8552, 0.1785, 0.962], ["O", 0.908, 0.4714, 0.8623], ["O", 0.9098, 0.6571, 0.7468], ["Zn", 0.2679, 0.9044, 0.8067], ["O", 0.8874, 0.1789, 0.7723], ["Zn", 0.8635, 0.5797, 0.7106], ["O", 0.6621, 0.8227, 0.9636], ["Zn", 0.9823, 0.8275, 0.9442], ["O", 0.8326, 0.6427, 0.9618], ["O", 0.0164, 0.3634, 0.6418], ["O", 0.5101, 0.6589, 0.6578], ["Zn", 0.1181, 0.2627, 0.8918], ["O", 0.1883, 0.3448, 0.9624], ["O", 0.0325, 0.7857, 0.856], ["O", 0.5326, 0.6978, 0.7602], ["O", 0.9922, 0.9988, 0.9628], ["Zn", 0.3692, 0.9381, 0.7225], ["Zn", 0.8279, 0.8467, 0.6184], ["O", 0.7026, 0.8485, 0.7086], ["O", 0.0992, 0.4063, 0.9107], ["O", 0.7127, 0.5709, 0.6906], ["Sr", 0.3, 0.2025, 0.6879], ["Zn", 0.6701, 0.0095, 0.6197], ["Zn", 0.0193, 0.2133, 0.8418], ["Zn", 0.8988, 0.389, 0.8261], ["Zn", 0.1397, 0.5583, 0.7958], ["Zn", 0.5236, 0.0072, 0.7746], ["O", 0.1934, 0.1908, 0.785], ["O", 0.3627, 0.9865, 0.8404], ["O", 0.6186, 0.9235, 0.7928], ["O", 0.1441, 0.6887, 0.9098], ["Zn", 0.0182, 0.3434, 0.9463], ["O", 0.5239, 0.3859, 0.8037], ["Zn", 0.0797, 0.2898, 0.7792], ["Zn", 0.5798, 0.5583, 0.8224], ["Zn", 0.4994, 0.3375, 0.9486], ["O", 0.213, 0.3052, 0.8567]]}, "definitions": "The barrier for holes is the channel's valence edge less the insulator's, and that for electrons is the insulator's conduction edge less the channel's. By our own rule, the glass's valence edge passes over one filled level for every 20 anions, which in oxides usually puts it 0.2 to 0.7 eV under the highest, and with nitrogen can put it further. Its conduction edge passes over up to as many empty levels that are spread over fewer than ten atoms.", "run_times": ["r²SCAN and HSE06 on the channel's crystal (4 atoms): 11 s on 16 vCPUs (Intel Xeon).", "melt, quench and vibrations of the glass with PET-MAD, 6 runs (136 atoms): 1,407 to 2,092 s each on 4 vCPUs (AMD EPYC, Intel Xeon).", "r²SCAN relaxation of the glass in the DFT code, 6 runs (136 atoms): 354 to 804 s each on 16 vCPUs (Intel Xeon).", "levels of the glass in the DFT code, once with HSE06 and twice with dielectric-dependent PBE0, 6 runs (136 atoms): 603 to 1,411 s each on 16 vCPUs (Intel Xeon).", "melt and quench of the insulator on the channel with PET-MAD, 10 runs (319 atoms): 986 to 1,556 s each on 16 vCPUs (AMD EPYC, Intel Xeon).", "r²SCAN relaxation of the stack in the DFT code, 10 runs (409 atoms): 447 to 1,388 s each on 16 vCPUs (Intel Xeon)."]}